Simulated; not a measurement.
{"material": "amorphous Si₈₃Zr₉Al₈ oxide", "nominal_atomic_percent": {"Al": 2.7, "O": 66.22, "Si": 28.04, "Zr": 3.04}, "how_its_cells_were_made": "The learned potential PET-MAD-S 1.6 cooled 6 melts of about 99 atoms (starting temperature 4100 to 4500 K) at 91 to 99 K/ps, with its pressure corrected to DFT's, to 45% of their starting temperature, and then to 300 K in a few ps. VASP, in r²SCAN+rVV10 without spin, then relaxed each glass's atoms and volume at 0 K. Springs kept the hot anions from pairing. So fast a quench leaves more disorder than a real glass has, and the composition may really crystallise or unmix.", "cell": "Number 4 of 6. One cell's values scatter about the glass's.", "atoms_in_the_cell": {"Al": 2, "O": 65, "Si": 28, "Zr": 3}, "structure": {"method": "A learned potential's quench, last relaxed in r²SCAN+rVV10 by our DFT code.", "cubic_cell_side_angstrom": 11.414, "positions_angstrom": {"Al": [[1.43, 10.05, 8.17], [3.55, 9.92, 9.82]], "O": [[9.01, 8.59, 1.1], [4.48, 9.55, 5.53], [1.41, 6.35, 1.46], [4.78, 10.9, 10.49], [3.8, 7.22, 6.44], [10.32, 10.78, 0.57], [1.9, 1.06, 2.86], [6.03, 1.42, 9.26], [9.72, 7.11, 3.06], [3.51, 5.83, 11.31], [10.74, 5.78, 11.36], [8.3, 6.21, 10.75], [9.87, 5.54, 5.16], [8.15, 5.21, 6.97], [1.33, 6.31, 7.08], [0.75, 1.23, 5.26], [3.95, 2.46, 2.01], [7.83, 3.76, 4.77], [10.8, 0.56, 3.11], [9.36, 9.28, 10.07], [5.08, 7.39, 4.11], [9.37, 1.76, 0.05], [2.0, 10.85, 9.78], [9.55, 3.88, 10.0], [1.0, 10.23, 4.07], [9.9, 6.19, 8.75], [3.22, 4.73, 6.23], [3.57, 1.82, 10.25], [0.05, 8.34, 0.27], [5.76, 1.67, 0.4], [9.15, 0.36, 5.06], [8.48, 0.43, 2.26], [1.65, 3.69, 2.14], [2.55, 8.19, 4.35], [9.79, 3.18, 6.34], [0.33, 2.36, 10.36], [9.34, 9.7, 3.49], [0.0, 7.74, 4.92], [7.26, 8.14, 2.95], [2.88, 2.93, 4.36], [3.5, 8.24, 10.14], [7.59, 1.31, 7.17], [7.8, 11.04, 11.26], [6.9, 8.63, 10.51], [0.84, 0.22, 7.63], [5.19, 4.21, 4.63], [5.42, 4.29, 0.76], [3.03, 0.25, 6.05], [6.46, 2.96, 2.68], [1.4, 6.65, 10.2], [3.4, 5.95, 8.66], [5.79, 6.24, 10.42], [9.37, 7.69, 6.83], [5.36, 6.85, 1.54], [7.42, 10.58, 8.71], [9.86, 1.49, 8.81], [2.12, 2.29, 7.57], [3.02, 5.39, 3.55], [0.4, 5.48, 3.61], [3.33, 9.92, 7.96], [0.35, 8.85, 8.79], [5.41, 11.32, 7.2], [1.18, 9.19, 6.49], [7.35, 7.11, 8.48], [6.86, 5.59, 3.23]], "Si": [[5.01, 1.09, 10.49], [3.59, 4.35, 4.72], [8.82, 8.41, 2.68], [7.09, 7.08, 10.08], [10.13, 2.36, 10.15], [2.58, 2.53, 2.81], [8.62, 6.57, 7.69], [10.69, 6.47, 4.16], [2.92, 6.04, 7.12], [7.83, 9.9, 10.12], [9.37, 11.33, 3.53], [8.91, 4.4, 5.78], [8.99, 0.34, 0.71], [3.02, 6.72, 10.04], [1.21, 8.88, 4.9], [1.74, 1.1, 6.55], [6.62, 0.46, 8.11], [0.56, 6.8, 0.15], [5.41, 2.83, 1.45], [6.58, 4.11, 3.82], [10.13, 9.23, 0.11], [4.0, 8.07, 5.09], [9.64, 5.47, 10.24], [6.12, 7.0, 2.95], [0.79, 0.41, 3.83], [4.09, 10.6, 6.68], [5.04, 5.78, 0.36], [1.65, 5.25, 2.63]], "Zr": [[1.81, 1.47, 9.43], [9.47, 1.34, 6.82], [11.33, 7.64, 7.4]]}}, "density": {"method": "The volume that VASP's r²SCAN+rVV10 gave after the learned potential's quench.", "known_error": "It was 4% from the measured density (root mean square) in 45 oxide glasses and dense films.", "g_per_cm3": 2.41}, "thermal_conductivity": {"method": "Calculated by the harmonic theory of Allen and Feldman, in r²SCAN+rVV10 without spin, by our plane-wave PAW DFT code. That relaxed the cell's atoms again at its volume, to 0.003 eV/Å, and found its force constants by perturbation theory, at 500 eV and Γ. They were interpolated to 4×4×4 wavevectors, with the long-ranged forces of the Born charges. A mode's diffusivity sums its couplings to the others by the heat flux, and we gave that sum's delta function a Gaussian's standard deviation of 1.5 meV, which is four spacings of the lower half of the modes. The modes have Bose–Einstein statistics, and the structure is frozen at every temperature. Anharmonicity, the long free paths of sound waves, any electrons' heat and a film's interfaces are left out.", "known_error": "It usually reads low, and it failed its check on films. For about 55 bulk oxide glasses at room temperature, it gave a median 0.8 of the measured value, and 0.65 to 1.1 for eight in ten. About a quarter of those were measured as diffusivities, which we multiplied by our own heat capacities. For 19 oxide and nitride films the median was 0.8 too, but that range was 0.5 to 1.6, and it predicted the changes between one laboratory's films no better than assuming none. In–Zn and In–Ga–Zn oxides read 0.45 to 0.75, and no oxide of Hf or Zr could be checked. Other temperatures are nearly unchecked, and the cold values can be much lower still, as Si₃N₄'s was at 100 K.", "at_300_k_w_per_m_k": 0.759, "along_x_y_and_z_at_300_k_w_per_m_k": [0.773, 0.701, 0.802], "by_temperature_w_per_m_k": {"100 K": 0.38, "150 K": 0.526, "200 K": 0.628, "250 K": 0.702, "300 K": 0.759, "400 K": 0.837, "500 K": 0.887, "600 K": 0.92}}, "dielectric_response": {"method": "Perturbation theory in r²SCAN+rVV10 by our DFT code, on a shifted 2×2×2 mesh, with the ions' part from the harmonic modes at Γ. One soft mode can dominate that part in a cell.", "known_error": "These weren't themselves checked against measurements. In 356 oxide cells both constants were a median 2% above those of a method in VASP, whose static constant erred by about 25% against measured oxides. That one was 1.6 to 1.8 times too high for five of nine films with much La or Zr, and only 0.4 to 0.6 of the four highest measured constants, those of Nb₂O₅, SrTa₂O₆, LaLuO₃ and a bismuth borate.", "electronic_dielectric_constant": 2.25, "static_dielectric_constant": 4.28, "mean_born_charges_e": {"Al": 2.51, "O": -1.65, "Si": 3.24, "Zr": 3.9}}, "run_times": ["r²SCAN+rVV10 relaxation, perturbation theory with a field and Allen–Feldman sums in our DFT code (98 atoms): 455 s on 16 vCPUs (AMD EPYC)."]}